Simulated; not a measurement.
{"material": "amorphous Al₀.₇Hf₀.₃O₁N₀.₄₃ on GaN", "family": "amorphous insulators on GaN and silicon carbide", "design": {"channel": "GaN", "host": "Al", "guest": "Hf", "share": 0.3, "nitrogen": 0.3}, "what": "one cell of amorphous Al₀.₇Hf₀.₃O₁N₀.₄₃", "formula": "Al35Hf15N21O51", "method": "Quenched from the melt with the learned potential PET-MAD, which also gave the vibrations, and relaxed with its cell in r²SCAN (our DFT code). The gap with vibrations is from one snapshot, so its difference from the gap at rest is noisy. A gap is at Γ. It passes over one filled level for every 20 anions, and up to as many empty ones that are spread over fewer than ten atoms. Our DFT code is version 0.2.0, and VASP is version 6.6.1, in our patched build r10. PET-MAD gives forces in two ways, as the gradient of its energy and by a quicker direct prediction, which needn't agree with it. This cell was quenched with the gradient, and the glasses in the method's own check against measurements with the direct forces. The optical permittivity is from r²SCAN in VASP.", "check_against_measurements": {"summary": "Barriers for holes were compared with 18 photoemission values from three groups, mostly of simple oxides on GaN. A change of insulator within one group's values was 0.63 eV off, against 1.03 eV for predicting no change, but among the metal oxides alone it was hardly better than predicting no change. Barriers for electrons failed the same check (1.6 eV off, no better than no change), and oxynitrides, the interface's own dipole and the other properties are unchecked.", "properties": {"barrier for holes": {"bar": "missed, with an error in a change of 0.63 eV, where 0.5 was allowed and predicting no change gives 1.03", "least_change_taken_as_resolved": "0.65 eV"}}, "failed": {"barrier for electrons": "an error in a change of 1.63 eV, against a bar of 0.50 and 1.60 for predicting no change"}}, "known_limit": "Against 12 measured cases on GaN and SiC, ten of this method's conduction edges were within about 0.8 eV, as often high as low. MgO's was about 3 eV too low, and that of an oxide of Al and Ti 1.5 eV too high. So a change in the barrier for electrons between insulators was no better than predicting none.", "caveats": ["By our own rule, a cell is partly crystallised if its cations' strongest Bragg peak is over half a perfect crystal's. Glassy ones have 0.15 to 0.4 of it, and some lie between.", "The hybrid's gaps of these glasses can miss those of real films by about 2 eV either way. Silica's is 9.9 eV against a measured 8.9 (Afanas'ev and Stesmans, 2000), and MgO's barriers on GaN are 2.3 eV for holes and 0.1 for electrons, against a measured 1.2 and 2.8 (Supardan and colleagues, 2019)."], "quench_ps": 14.1, "partly_crystallised": false, "density_g_cm3": 5.55, "optical_permittivity_zz": 3.92, "gap_ev": {"r2scan": 3.707, "hse06": 4.539, "dielectric_dependent_pbe0": 5.315, "dielectric_dependent_pbe0_with_vibrations": 5.247}, "cations": {"Al": {"anions_around": 4.486, "median_bond_angstrom": 1.856}, "Hf": {"anions_around": 6.2, "median_bond_angstrom": 2.128}}, "largest_force_left_ev_angstrom": 0.035, "structure_from_learned_potential": {"lattice_angstrom": [[11.222, 0.0, 0.0], [0.0, 11.222, 0.0], [0.0, 0.0, 11.222]], "sites_fractional": [["Al", 0.7013, 0.3603, 0.3112], ["Al", 0.9811, 0.6228, 0.3655], ["O", 0.4415, 0.0721, 0.7052], ["Al", 0.461, 0.5355, 0.6796], ["N", 0.0538, 0.504, 0.2748], ["N", 0.1593, 0.3545, 0.5555], ["N", 0.8025, 0.8974, 0.3455], ["Al", 0.0393, 0.1178, 0.2808], ["Hf", 0.6232, 0.0373, 0.6497], ["N", 0.7596, 0.3567, 0.8326], ["Al", 0.3961, 0.7355, 0.1853], ["N", 0.9509, 0.0243, 0.1659], ["Al", 0.6043, 0.3257, 0.7647], ["N", 0.5716, 0.0802, 0.4541], ["N", 0.7009, 0.9791, 0.0195], ["N", 0.6033, 0.0293, 0.2167], ["Al", 0.2146, 0.5184, 0.2536], ["Hf", 0.7639, 0.5395, 0.793], ["N", 0.827, 0.665, 0.4088], ["Hf", 0.0923, 0.8109, 0.8916], ["O", 0.6207, 0.2233, 0.6454], ["O", 0.3805, 0.1434, 0.2412], ["O", 0.0195, 0.2667, 0.2143], ["O", 0.1789, 0.0728, 0.1937], ["Hf", 0.4727, 0.5612, 0.3671], ["Hf", 0.4186, 0.8438, 0.4644], ["O", 0.5508, 0.2951, 0.3288], ["O", 0.7654, 0.2092, 0.0269], ["Al", 0.7068, 0.1057, 0.9125], ["O", 0.1393, 0.1962, 0.0187], ["O", 0.1123, 0.0012, 0.9066], ["Al", 0.307, 0.0041, 0.2564], ["Al", 0.0688, 0.1991, 0.5705], ["O", 0.2482, 0.6625, 0.1818], ["O", 0.0685, 0.6081, 0.5027], ["Al", 0.4069, 0.714, 0.9116], ["O", 0.7943, 0.5371, 0.9924], ["N", 0.9218, 0.8544, 0.83], ["Al", 0.3337, 0.1504, 0.625], ["Al", 0.2172, 0.5369, 0.0005], ["O", 0.5813, 0.1928, 0.8685], ["O", 0.2322, 0.4296, 0.1238], ["O", 0.8977, 0.3905, 0.372], ["Al", 0.1976, 0.519, 0.5245], ["O", 0.782, 0.9625, 0.5864], ["Al", 0.9521, 0.5551, 0.97], ["O", 0.8603, 0.5037, 0.6244], ["Al", 0.9335, 0.3995, 0.1956], ["O", 0.0147, 0.7532, 0.2675], ["O", 0.9704, 0.4081, 0.0322], ["N", 0.0825, 0.6436, 0.0063], ["N", 0.6604, 0.6819, 0.8784], ["Hf", 0.9624, 0.6676, 0.6499], ["Al", 0.0889, 0.024, 0.0637], ["O", 0.7752, 0.3936, 0.1706], ["Al", 0.0583, 0.3461, 0.3598], ["O", 0.1638, 0.4242, 0.8906], ["O", 0.2784, 0.819, 0.5865], ["O", 0.7252, 0.7212, 0.1486], ["Al", 0.2737, 0.7124, 0.7085], ["Al", 0.0637, 0.3139, 0.9503], ["Al", 0.6521, 0.9649, 0.3622], ["O", 0.0076, 0.1975, 0.4208], ["Al", 0.2878, 0.3226, 0.4479], ["N", 0.3045, 0.4837, 0.3922], ["Al", 0.1091, 0.7281, 0.1435], ["Al", 0.4436, 0.4207, 0.9523], ["O", 0.535, 0.8798, 0.592], ["O", 0.9359, 0.5839, 0.818], ["O", 0.5911, 0.8134, 0.3676], ["O", 0.1159, 0.7112, 0.7371], ["N", 0.6502, 0.9168, 0.791], ["O", 0.122, 0.8659, 0.0748], ["O", 0.0032, 0.2371, 0.8294], ["N", 0.292, 0.5504, 0.6538], ["O", 0.4913, 0.7767, 0.0358], ["N", 0.3716, 0.5659, 0.9643], ["O", 0.7778, 0.1973, 0.3167], ["O", 0.447, 0.6841, 0.7538], ["O", 0.2142, 0.1182, 0.5297], ["Hf", 0.6088, 0.7649, 0.7083], ["Al", 0.8604, 0.2488, 0.7541], ["N", 0.2514, 0.1962, 0.7666], ["Hf", 0.2568, 0.3834, 0.7414], ["Hf", 0.1327, 0.9385, 0.5306], ["Hf", 0.2581, 0.2486, 0.1446], ["O", 0.7083, 0.3419, 0.4796], ["O", 0.0569, 0.9796, 0.3722], ["Hf", 0.7758, 0.0894, 0.1612], ["Hf", 0.623, 0.6179, 0.0508], ["O", 0.2961, 0.9522, 0.4015], ["O", 0.4939, 0.6081, 0.1919], ["O", 0.7976, 0.104, 0.7806], ["O", 0.5916, 0.435, 0.0082], ["O", 0.6457, 0.5105, 0.3489], ["O", 0.618, 0.4832, 0.6866], ["O", 0.4302, 0.0242, 0.989], ["O", 0.409, 0.2645, 0.5303], ["O", 0.2798, 0.789, 0.8572], ["Al", 0.1095, 0.114, 0.799], ["Al", 0.8262, 0.8253, 0.5049], ["O", 0.3807, 0.2825, 0.0103], ["N", 0.9789, 0.8364, 0.5684], ["Hf", 0.7575, 0.8439, 0.913], ["N", 0.4389, 0.3831, 0.7856], ["Al", 0.9519, 0.9014, 0.2825], ["O", 0.9084, 0.2498, 0.6042], ["Al", 0.7302, 0.7505, 0.3016], ["Al", 0.5741, 0.2462, 0.4954], ["Al", 0.7445, 0.3717, 0.0074], ["Al", 0.5305, 0.9473, 0.0851], ["N", 0.7621, 0.706, 0.6347], ["N", 0.0464, 0.0516, 0.6612], ["O", 0.381, 0.7145, 0.3526], ["O", 0.3933, 0.8944, 0.1891], ["O", 0.5237, 0.6071, 0.5354], ["Al", 0.9108, 0.9546, 0.6899], ["Hf", 0.7255, 0.548, 0.5175], ["O", 0.2087, 0.2833, 0.3208], ["Al", 0.8506, 0.2617, 0.4551], ["Al", 0.5248, 0.1426, 0.2996], ["Hf", 0.4094, 0.1489, 0.8759]]}, "structure_after_r2scan": {"lattice_angstrom": [[11.145, 0.198, 0.096], [0.198, 11.117, 0.079], [0.096, 0.079, 11.432]], "sites_fractional": [["Al", 0.7097, 0.3686, 0.3149], ["Al", 0.9832, 0.6284, 0.3682], ["O", 0.4382, 0.0784, 0.7083], ["Al", 0.4621, 0.5396, 0.6612], ["N", 0.0492, 0.5046, 0.2777], ["N", 0.1362, 0.3542, 0.5244], ["N", 0.8055, 0.9064, 0.3465], ["Al", 0.05, 0.1181, 0.2826], ["Hf", 0.6157, 0.04, 0.6457], ["N", 0.7616, 0.3578, 0.8321], ["Al", 0.3996, 0.725, 0.1748], ["N", 0.9603, 0.0277, 0.1708], ["Al", 0.6109, 0.3236, 0.7677], ["N", 0.5753, 0.0963, 0.4562], ["N", 0.7042, 0.9815, 0.0245], ["N", 0.6099, 0.0467, 0.2232], ["Al", 0.2122, 0.5164, 0.2552], ["Hf", 0.7624, 0.5422, 0.789], ["N", 0.8297, 0.6749, 0.4152], ["Hf", 0.0886, 0.8113, 0.8912], ["O", 0.6224, 0.2256, 0.6479], ["O", 0.3885, 0.143, 0.2408], ["O", 0.0236, 0.268, 0.2185], ["O", 0.1917, 0.0621, 0.1921], ["Hf", 0.4754, 0.5393, 0.3535], ["Hf", 0.4254, 0.8178, 0.4656], ["O", 0.5435, 0.3194, 0.3329], ["O", 0.7734, 0.2101, 0.0271], ["Al", 0.7179, 0.1072, 0.9155], ["O", 0.1381, 0.1897, 0.0238], ["O", 0.1123, 0.0016, 0.9043], ["Al", 0.326, 0.9972, 0.2548], ["Al", 0.0668, 0.2012, 0.5664], ["O", 0.2473, 0.6581, 0.1746], ["O", 0.07, 0.6135, 0.5026], ["Al", 0.3919, 0.6891, 0.9009], ["O", 0.7925, 0.5384, 0.9868], ["N", 0.9188, 0.8551, 0.8275], ["Al", 0.3293, 0.1625, 0.6317], ["Al", 0.1998, 0.5281, 0.0076], ["O", 0.5898, 0.1883, 0.8689], ["O", 0.2296, 0.4262, 0.129], ["O", 0.8868, 0.3898, 0.37], ["Al", 0.1929, 0.51, 0.5232], ["O", 0.7812, 0.971, 0.5875], ["Al", 0.9512, 0.5492, 0.963], ["O", 0.8625, 0.506, 0.6216], ["Al", 0.9327, 0.4016, 0.1998], ["O", 0.0172, 0.7563, 0.2683], ["O", 0.9576, 0.4012, 0.0359], ["N", 0.0699, 0.6439, 0.0102], ["N", 0.6591, 0.6865, 0.8779], ["Hf", 0.962, 0.6705, 0.6486], ["Al", 0.0974, 0.0239, 0.0631], ["O", 0.7728, 0.3994, 0.1707], ["Al", 0.0566, 0.3467, 0.3686], ["O", 0.1391, 0.4243, 0.9033], ["O", 0.274, 0.8084, 0.5827], ["O", 0.7119, 0.7226, 0.158], ["Al", 0.2664, 0.7063, 0.7049], ["Al", 0.0539, 0.3043, 0.9553], ["Al", 0.6524, 0.9769, 0.3667], ["O", 0.0016, 0.191, 0.4207], ["Al", 0.2816, 0.3161, 0.4429], ["N", 0.3005, 0.4791, 0.3895], ["Al", 0.1053, 0.728, 0.1413], ["Al", 0.4494, 0.4123, 0.9574], ["O", 0.5285, 0.8834, 0.5922], ["O", 0.9341, 0.5798, 0.814], ["O", 0.5949, 0.8256, 0.3751], ["O", 0.1106, 0.7053, 0.7395], ["N", 0.6481, 0.9233, 0.7908], ["O", 0.1246, 0.863, 0.0688], ["O", 0.0004, 0.2345, 0.8332], ["N", 0.2897, 0.5395, 0.6509], ["O", 0.4685, 0.7313, 0.0248], ["N", 0.3401, 0.537, 0.928], ["O", 0.7746, 0.2028, 0.3163], ["O", 0.4429, 0.6774, 0.7462], ["O", 0.2207, 0.119, 0.5327], ["Hf", 0.6036, 0.7714, 0.7148], ["Al", 0.8638, 0.2477, 0.7536], ["N", 0.2481, 0.213, 0.7701], ["Hf", 0.2734, 0.4048, 0.7794], ["Hf", 0.1358, 0.9381, 0.5323], ["Hf", 0.2573, 0.2426, 0.1463], ["O", 0.7036, 0.3461, 0.4816], ["O", 0.0678, 0.977, 0.373], ["Hf", 0.783, 0.0945, 0.1655], ["Hf", 0.6266, 0.6167, 0.0536], ["O", 0.3159, 0.9406, 0.397], ["O", 0.49, 0.5801, 0.1819], ["O", 0.8117, 0.0999, 0.786], ["O", 0.5938, 0.4351, 0.0088], ["O", 0.6577, 0.523, 0.3495], ["O", 0.6166, 0.487, 0.6812], ["O", 0.4366, 0.0333, 0.9935], ["O", 0.4042, 0.2755, 0.5363], ["O", 0.2735, 0.7824, 0.8494], ["Al", 0.1125, 0.1167, 0.7964], ["Al", 0.8279, 0.8344, 0.506], ["O", 0.3806, 0.2802, 0.0139], ["N", 0.98, 0.842, 0.5712], ["Hf", 0.7543, 0.8462, 0.9097], ["N", 0.4511, 0.3691, 0.7965], ["Al", 0.9583, 0.907, 0.2875], ["O", 0.9042, 0.2489, 0.6038], ["Al", 0.7319, 0.7576, 0.306], ["Al", 0.5708, 0.2567, 0.5035], ["Al", 0.7532, 0.3737, 0.0084], ["Al", 0.5411, 0.9752, 0.0956], ["N", 0.7562, 0.7097, 0.6356], ["N", 0.0502, 0.0535, 0.662], ["O", 0.3962, 0.7053, 0.3356], ["O", 0.4174, 0.8892, 0.1786], ["O", 0.5103, 0.6096, 0.5213], ["Al", 0.9078, 0.9654, 0.6946], ["Hf", 0.7283, 0.5524, 0.5169], ["O", 0.2095, 0.2709, 0.3185], ["Al", 0.8472, 0.2579, 0.4566], ["Al", 0.5279, 0.1614, 0.3061], ["Hf", 0.4149, 0.1545, 0.8743]]}, "run_times": ["r²SCAN and HSE06 on the channel's crystal in our DFT code (4 atoms): 11 s on 16 vCPUs (Intel Xeon).", "melt and quench of the insulator on the channel with PET-MAD, 10 runs (305 atoms): 1,012 to 1,659 s each on 16 vCPUs (AMD EPYC, Intel Xeon).", "r²SCAN relaxation of the stack in our DFT code, 10 runs (395 atoms): 404 to 1,120 s each on 16 vCPUs (Intel Xeon).", "melt, quench and vibrations of the glass with PET-MAD, on its energy's gradient, 6 runs (122 atoms): 3,407 to 4,444 s each on 4 vCPUs (AMD EPYC).", "r²SCAN relaxation of the glass in our DFT code, 6 runs (122 atoms): 259 to 600 s each on 16 vCPUs (AMD EPYC, Intel Xeon).", "levels of the glass in our DFT code, once with HSE06 and twice with dielectric-dependent PBE0, 6 runs (122 atoms): 296 to 599 s each on 16 vCPUs (AMD EPYC, Intel Xeon)."]}